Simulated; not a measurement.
{"formula": "Li2CoRh2O6", "space_group": "C2/m", "property": "magnetic ground state among collinear orders", "method": {"name": "r²SCAN+U (U = 2.3 eV on Co)", "program": "dft", "known_error": "On oxides and halides with a U in our tests, it told rightly whether a magnet has a net moment or is an antiferromagnet in 158 of 184, missed measured ordered moments by 0.3 μB on average, and gave an order to 10 of 11 that really have none. Its competing phases and elements may have used any of our builds. Put on one zero, their energies agreed within 0.13 meV per atom in nine of ten, but about one magnetic run in fifty ended in another state."}, "notes": ["The moments are spins alone, and a site's is that within a sphere whose radius is about 0.4 of its atom's shortest bond. That holds only a third to three quarters of a 4d or 5d ion's spin.", "A label such as O1 counts that element's sites, in the structure's order."], "caution": "Some of these results are doubtful; see the notes after them.", "structure": {"cell": {"a": 5.207, "b": 8.558, "c": 5.079, "beta": 108.67}, "sites": [["Li", "4g", 0, 0.1659, 0], ["Co", "2c", 0, 0, 0.5], ["Rh", "4h", 0, 0.342, 0.5], ["O", "4i", 0.2266, 0, 0.2715], ["O", "8j", 0.2257, 0.1662, 0.7114]], "relaxed_in": "r²SCAN+U (U = 2.3 eV on Co)", "starting_structure": "a calculated one from the Alexandria database"}, "values": {"magnetic_order": "antiferromagnetic", "kind_of_order_is_decided_in_this_method": false, "net_moment_μB_per_formula_unit": 0.0, "site_moments_μB": {"Rh": [0.31, -0.31], "O1": [0.09, -0.09]}, "list_of_orders": [{"order": "the ground state's order (spins opposed in none of the Rh–Rh pairs at 3.04 Å and all at 5.08 Å)", "energy_meV_per_magnetic_atom": -0.4}, {"order": "parallel spins", "energy_meV_per_magnetic_atom": 0}, {"order": "spins opposed in half of the Rh–Rh pairs at 3.04 Å and none at 5.08 Å", "energy_meV_per_magnetic_atom": 1.4}, {"order": "spins opposed in half of the Rh–Rh pairs at 3.04 Å and all at 5.08 Å", "energy_meV_per_magnetic_atom": 1.7}]}, "ground_state": {"method": "r²SCAN+U", "program": "dft", "energy_above_hull_meV_per_atom": 49}, "notes_on_the_results": {"notes": ["By their coarse meshes of k-points, the list's energies can be several meV off.", "The magnetic order is undecided, since the lowest states are too close to rank with confidence. One of them has a net moment of 1.0 μB per formula unit, and the values are for another. Spins are parallel out to 5.01 Å, and opposed in all of the Rh–Rh pairs at 5.08 Å and in all at 5.16 Å. The spins form alternating (001) layers, 4.8 Å apart.", "This is the lowest state found from 18 collinear starts. The list's distances and energies, per Rh, are from rougher runs with fewer k-points, on the structure relaxed from parallel spins. With the full k-points, and relaxed only where that promised a gain, this state lies 0.4 meV per Rh below parallel spins. Relaxing this order promised next to no gain, so its structure is the one to which the parallel start relaxed. The gap depends on the order: in r²SCAN+U and on the same k-points, another state, with a net moment of 1.0 μB per formula unit, has a gap that is 0.09 eV narrower. The list leaves out further states, from +2.3 up.", "A run that starts from free atoms' orbitals, with high parallel spins, ends instead in another insulating state with moments of 3.0 μB. That lies 83 meV per atom above the lowest state that a search of the orbitals finds, with both on a starting guess that a learned potential had relaxed and DFT hadn't.", "The crystal has moments on Rh, which has no U, and in our tests on such compounds the gap in r²SCAN+U was typically a third of HSE06's.", "The ground state leaves out spin–orbit coupling, which is strong on Rh, and can change or remove the moments, and with them the order and any gap."]}}